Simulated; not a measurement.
{"formula": "Ba2NiMoO6", "space_group": "Fm-3m", "property": "Raman spectrum", "method": {"name": "harmonic modes at Γ, from force constants by displacements in r²SCAN+U, and Raman tensors by perturbation theory in PBEsol, with Placzek's formula for a powder's areas at 532 nm and 300 K, off resonance", "program": "The DFT code, with our own scripts for the modes, their symmetries and their areas", "known_error": "In our tests on 11 magnets with a gap, ten of them with a U, half of 62 measured Raman lines were met within 1.2%, and nine in ten within 3.8%."}, "notes": ["Strongest means of largest area. Widths aren't calculated, and a narrow line may stand taller.", "At third order the DFT code takes a magnet only in a GGA without a U, whose gap is usually far too narrow, and the response may then be several times too large. So the lines' areas, the permittivity and any longitudinal frequency are unsettled, and nothing that rests on them counts as a value.", "Only a few kinds of bond are examined in naming a mode's motion, so it may also stretch others.", "The magnetic order has less symmetry than the atoms, and the modes are averaged over its domains, so any splitting that it causes is left out.", "Scattering by magnons is left out.", "The remaining notes are on the crystal's structure and ground state.", "In our tests on oxides of divalent Mn or Ni, the gap in r²SCAN with a U was mostly too narrow, by up to 1.8 eV.", "r²SCAN+U can choose the wrong magnetic order, or give one to a crystal that really has none."], "caution": "Some of these results are doubtful; see the notes after them.", "structure": {"cell": {"a": 8.068}, "sites": [["Ba", "8c", 0.25, 0.25, 0.25], ["Ni", "4a", 0, 0, 0], ["Mo", "4b", 0.5, 0.5, 0.5], ["O", "24e", 0.2613, 0, 0]], "relaxed_in": "r²SCAN+U (U = 2.4 eV on Ni and 2.7 eV on Mo)", "starting_structure": "a measured one from the Crystallography Open Database"}, "values": {"lines_allowed_by_symmetry": 4, "strongest_line_cm-1": null, "strongest_line_percent_of_area": null, "strongest_line_efficiency_1e-9_per_cm_per_sr": null, "total_efficiency_1e-9_per_cm_per_sr": null, "lines": [{"frequency_cm-1": 123, "symmetry": "T2g", "area_percent_of_strongest": null, "kinetic_energy_and_motion": "Ba 100%"}, {"frequency_cm-1": 434, "symmetry": "T2g", "area_percent_of_strongest": null, "kinetic_energy_and_motion": "O 100%"}, {"frequency_cm-1": 525, "symmetry": "Eg", "area_percent_of_strongest": null, "kinetic_energy_and_motion": "O 100%; stretches Mo–O"}, {"frequency_cm-1": 778, "symmetry": "A1g", "area_percent_of_strongest": null, "kinetic_energy_and_motion": "O 100%; stretches Mo–O"}], "optical_modes_by_where_symmetry_allows_them": {"Raman": "A1g + Eg + 2T2g", "infrared": "4T1u", "neither Raman nor infrared": "T1g + T2u"}, "mean_electronic_permittivity_in_PBEsol": null}, "ground_state": {"method": "r²SCAN+U", "program": "dft", "energy_above_hull_meV_per_atom": 0, "magnetic_order": "antiferromagnetic"}, "notes_on_the_results": {"notes": ["By the unsettled areas, the line of largest area, at 778 cm⁻¹ and of symmetry A1g, has an efficiency of 5886 × 10⁻⁹ per cm and steradian, and 82% of the area of all the lines. Together, they have 7209 × 10⁻⁹ per cm and steradian.", "In the vibration at 778 cm⁻¹, with the largest move of an atom taken as 0.1 Å, the first-order changes of length include +0.10 Å for Mo–O (1.93 Å long) and −0.10 Å for Ni–O (2.11 Å long).", "The Raman tensors hadn't quite settled with the k-points and the real-space grids. The DFT code bounds their error by 16% of the largest entry, and a strength goes as their square.", "With a least direct gap of only 1.33 eV in PBEsol, the Raman strengths are rough, and in our test a gap of 1.2 eV gave ZnO the wrong strongest line. They grow fast as a gap narrows, so any error in the gap shows in them, and a laser of 2.33 eV that is near the real gap, or above it, gives other strengths, by resonance.", "A separate calculation of its harmonic spectrum, by frozen waves, found no imaginary mode at its own wavevectors."]}, "run_times": {"this_property": ["r²SCAN+U finite-difference Γ-point phonons with their ground state (20 atoms, 64 k-points, spin-polarised): 3.9 min on 16 vCPUs (AMD EPYC).", "PBEsol single point, 3 runs (20 atoms, spin-polarised): from 10 s (32 k-points) to 25 s (196 k-points) on 4 vCPUs (AMD EPYC), summing to 46 s.", "PBEsol DFPT Raman tensors and χ⁽²⁾ with their ground state (20 atoms, 4×4×4 k-mesh, 4×4×4 k-mesh for the field's response in a reduced basis, spin-polarised): 19 min on 16 vCPUs (AMD EPYC).", "PBEsol single point with band energies, 3 runs (20 atoms, 196 k-points, spin-polarised): from 12 s (bands at 30 k-points) to 21 s (bands at 77 k-points) on 16 vCPUs (AMD EPYC), summing to 54 s.", "Together these used 6.3 vCPU-hours."]}}